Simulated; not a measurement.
{"film": "amorphous In–Ga–Zn oxide (In:Ga:Zn = 4:2:3)", "defect": "one N in place of an O", "series": "N atoms in place of O in amorphous In–Ga–Zn oxide (In:Ga:Zn = 4:2:3), from site to site", "method": "Plane-wave PAW DFT in our DFT code, at the one k-point (¼, ¼, ¼) and at the film's own fixed lattice. r²SCAN found the structures, with the middle of a smooth cutoff at 330 eV in the searches and then at 540 eV. HSE06, DD-PBE0 and HISS are single points at those structures, at 510 eV. DD-PBE0 has 1/ε∞ = 0.267 of exact exchange, by the film's calculated ε∞, and HISS is a double range-separated hybrid. An even number of electrons was relaxed without spin, and then tested for a lower magnetic state in r²SCAN, but not in the hybrids. \"HSE06, relaxed\" is no single point, but has each structure converged again in HSE06. At each charge DFT relaxed starting structures about the site. Where a first round of those gave a form of the wanted sort, with an even number of electrons, a learned potential proposed more. The lowest form of that sort was taken, which needn't be the lowest in the cell. Where hops were searched, it then settled, step by step, into any lower minimum that it reaches with its charge kept, either over less than 0.2 eV or, if that minimum is no hop away, by a way no higher than its lowest hop. The film wasn't annealed about it. At −1 it's the ion N³⁻ at the chosen O's site, or within 2.5 Å of it. At 0 that N has one hole, and at +1 it's bonded to a neighbouring O, wherever the two then lie. A lone N with two holes, or one that is bonded to several O, wasn't searched. A single hole counts as trapped if two atoms have at least 0.45 of its spin in r²SCAN, by Hirshfeld's moments. r²SCAN tends to spread a hole, and to distort the film too little about it. It may find none where a hybrid would, and the hybrids' single points may bind one too weakly. That, or a missed form, would make the correlation energy U too low. A formation energy has the Fermi level at the same method's conduction edge, counts N from ½N₂ and O from ½O₂ at rest, and has Kumagai and Oba's correction for a charge's images. A level (q/q′) is the Fermi level at which those charges' lowest forms tie. Unless they say otherwise, levels are counted from the same method's conduction edge in the perfect cell, with its atoms at rest, so a positive one is in the band. The valence edge is that cell's highest filled level, and a level under it means that the holes would rather be in the band. Two charges' forms may lie at different places, and what is calculated from both then includes the energy of that move. The edges are from a 2×2×2 mesh through Γ. Electrons that spread over more than a quarter of the atoms are the band's, and give no value. Atoms' charges and spins, lengths and harmonic wavenumbers are r²SCAN's, the last with all but the defect's own atoms held. A free energy adds the ideal gases, those atoms' modes and an O₂'s spin states, less the chosen O's three modes for each O of the film that those atoms include or replace, and no other change in the film's vibrations or edges. To see whether the glass itself had relaxed, each of r²SCAN's forms was undone and relaxed, which can miss a gain. A form one hop away wasn't, and may include one. It's the end of a hop that was recorded, and others may end lower. In, Ga and Zn count as bonded to O, F or N within 2.65, 2.35 and 2.5 Å, and to Cl within 0.35 more. Two anions are bonded within 2.1 Å, or 2.3 with Cl. A metal's count of O leaves out an added O₂. Its bond to O is broken or made if it passes that length by 0.15 Å on both sides. Coordinates are in Å from the middle of the defect's anions, or from the O that has most of a lone hole, as are a form's distances to the chosen site and to other forms. The film's change leaves out any atom that is added or taken out, with its bonds.", "film's_making": "The film is modelled by 6 cubic, periodic and stoichiometric cells of 168 atoms, with no surface and no hydrogen of their own. A learned potential cooled each from a melt, at 10 K/ps from 1,900 to 700 K, at no pressure. 2 more of this film's cells were dropped for beginning to crystallise. r²SCAN relaxed the cells to zero pressure, though a cube keeps a shear stress of about 1 GPa, and aged them: it put a vacancy (neutral, and +2) or a proton at each O, or a hydride beside each metal atom, relaxed, undid that and relaxed again, and kept any form that was over 0.04 eV lower with no O–O or metal–metal bond. A wider search can still find lower ones. A sputtered or ALD film isn't made so, and its structure may differ.", "known_errors": "At 30 sites of ten such defects in three compositions, r²SCAN's search was repeated with up to twice the starts and other random shakes. Of their 55 forms, 51 kept their energy within 0.05 eV. The other four differed by 0.3 to 0.5 eV (20 to 35% of r²SCAN's mean gap), two each way, so a search can miss a lower form. In cells four times as large, relaxed again in r²SCAN at the lower cutoff and with no new search, 55 formation energies moved by 0.13 eV, and 39 levels by 0.12 (root mean squares; both about 9% of that gap). Those of charged added O, of two holes and of two trapped electrons moved by up to 0.5. At the same structures, 16 r²SCAN levels differed in VASP by 0.04 eV, and 47 formation energies by 0.08 (root mean squares; 3 and 6% of that gap). From each method's conduction edge, 27 two-electron levels of added O, and of N, F or Cl in an O's place, lay on average 0.60 eV higher in r²SCAN than in the RPA with G₀W₀'s edge, and 0.42 higher in HSE06 (20 and 14% of G₀W₀'s gap). DD-PBE0's and HISS's differed from the RPA's by 2 and 4% of it (root mean squares).", "lab_check": "No energy or level of this defect in an amorphous film was compared with a measurement, so those and their trends with composition are unchecked. In crystals, the enthalpies of making Zn₃N₂, GaN and InN from their metals' oxides and N₂, with O₂ given off, were compared with measured ones, at 298 K and with r²SCAN's harmonic modes. HSE06's were 8% too low (0.39 eV for each N; a root mean square), which misses our bar of 0.2 eV, DD-PBE0's 8%, r²SCAN's 6% and HISS's 3%. HSE06's changes between metals were off by 22% of the measured changes, within our bar of 50%. In crystalline ZnO, the (0/−1) level's depth under the conduction edge was compared with a measured optical threshold. HSE06's was 45% too shallow (0.95 eV), which misses our bar of 0.3 eV, r²SCAN's 72%, DD-PBE0's 30% and HISS's 27%, though a threshold can overstate a level's depth. There HSE06 puts most of the neutral form's hole on N, as is observed. The level's change between oxides is unchecked. HSE06's gap of amorphous InGaZnO₄ is 21% under measured ones, and DD-PBE0's and HISS's are 8 to 9% over.", "cell": {"atoms": "In32 Ga16 Zn24 O96", "side_Å": 12.93, "film's_density_g/cm³": 6.04}, "site": "cell 2, site 107 (InGaZn2), an O that was chosen at random, apart from its cell's others", "that_O_in_the_perfect_film": {"its_metals_(and_how_many_O_each_has)": "Ga at 1.88 Å (4 O), Zn at 2.05 Å (4 O), Zn at 2.06 Å (5 O), In at 2.41 Å (5 O)", "Bader_charge_e": -1.31, "electron's_potential_energy_over_the_mean_at_O_eV": -0.72, "atoms_within_3.5_Å_of_it_xyz": "O 0.00 0.00 0.00; Ga 0.26 1.48 1.13; Zn 0.97 0.51 -1.74; Zn 1.63 -1.22 0.31; In -2.21 -0.94 -0.18; O -0.51 1.01 2.73; O -2.12 -0.37 -2.20; O 0.63 -1.77 2.44; O 2.69 -0.51 -1.42; O 2.05 1.93 1.31; O 0.84 2.48 -1.71; O -2.24 -1.08 1.93; O -0.55 3.07 0.65; Ga -0.76 -0.74 3.04; O 1.43 -2.86 -0.72; O 0.56 -0.16 -3.44"}, "cell's_gap_eV": {"r²SCAN": 1.25, "HSE06": 2.36, "DD-PBE0": 3.23, "HISS": 3.31, "HSE06, relaxed": 2.39}, "calculated_static_permittivity_in_the_correction": 13.1, "charges": [{"charge": "+1", "starting_structures": "33", "it_is": "N bonded to an O", "bonds": ["O–N at 1.487 Å"], "its_anions": [{"atom": "O", "its_metals_(and_how_many_O_each_has)": "In at 2.11 Å (5 O)", "Bader_charge_e": -0.87}, {"atom": "N", "its_metals_(and_how_many_O_each_has)": "Ga at 1.87 Å (3 O), Zn at 1.95 Å (3 O), Zn at 1.98 Å (4 O)", "Bader_charge_e": -0.92}], "from_the_chosen_site_Å": 0.71, "film's_change": {"furthest_move": "O by 1.84 Å", "move_over_0.5_Å": "2 O, 1 In and 1 Ga", "bonds_broken": "1 In–O and 2 Ga–O", "bonds_made": "1 Ga–O"}, "atoms_within_3.5_Å_xyz": "O -0.70 -0.10 -0.23; N 0.70 0.10 0.23; Zn 1.65 0.57 -1.41; Ga 0.84 1.48 1.48; Zn 2.11 -1.24 0.60; In -2.09 -1.46 0.60; O -1.72 -1.08 2.57; O 0.08 3.12 1.01; O 0.12 1.04 3.11; O 1.52 2.59 -1.40; O 1.28 -0.02 -3.15; O -1.29 1.94 -2.48; O -1.61 -2.96 -0.70; In -0.46 3.24 -1.09; In -2.92 1.08 -1.58", "its_own_atoms'_wavenumbers_cm⁻¹": [860, 667, 503, 434, 282, 144], "highest_filled_Kohn–Sham_level,_where_it's_over_the_valence_edge_and_lies_at_the_defect,_from_the_conduction_edge_eV": {"r²SCAN": -0.54, "HSE06": -1.5, "DD-PBE0": -2.34, "HISS": -2.34, "HSE06, relaxed": -1.44}, "formation_energy_eV": {"r²SCAN": 5.49, "HSE06": 5.53, "DD-PBE0": 5.91, "HISS": 6.06, "HSE06, relaxed": 5.54}, "of_which_the_images'_correction_in_r²SCAN_eV": 0.08, "to_add_for_a_free_energy_eV": {"against": "1 bar of N₂ and 0.2 bar of O₂"}}, {"charge": "0", "starting_structures": "7, of which 1 shared their charge with a band, or had no bond to hold it and 1 spread the hole over many atoms", "its_anions": [{"atom": "N", "its_metals_(and_how_many_O_each_has)": "Ga at 1.92 Å (3 O), Zn at 2.07 Å (4 O), Zn at 2.13 Å (3 O), In at 2.30 Å (4 O)", "Bader_charge_e": -1.24, "spin": 0.63}], "atoms_with_at_least_0.1_of_the_hole's_spin": [{"atom": "N", "its_metals_(and_how_many_O_each_has)": "Ga at 1.92 Å (3 O), Zn at 2.07 Å (4 O), Zn at 2.13 Å (3 O), In at 2.30 Å (4 O)", "Bader_charge_e": -1.24, "spin": 0.63, "is_the_defect's_own_atom": true}], "from_the_chosen_site_Å": 0.08, "film's_change": {"furthest_move": "O by 0.16 Å"}, "atoms_within_3.5_Å_xyz": "N 0.00 0.00 0.00; Ga 0.30 1.53 1.13; Zn 1.70 -1.16 0.24; Zn 1.09 0.53 -1.75; In -2.11 -0.90 -0.19; O -0.43 1.06 2.75; O 0.68 -1.72 2.44; O 0.90 2.46 -1.67; O -2.19 -1.05 1.96; O -2.16 -0.43 -2.26; O 2.11 1.99 1.34; O 2.80 -0.49 -1.47; Ga -0.70 -0.69 3.05; O -0.48 3.14 0.67; O 1.53 -2.84 -0.74; O 0.61 -0.17 -3.41", "formation_energy_eV": {"r²SCAN": 4.55, "HSE06": 4.73, "DD-PBE0": 4.75, "HISS": 4.86, "HSE06, relaxed": 4.7}}, {"charge": "−1", "starting_structures": "24", "it_is": "a nitride ion", "its_anions": [{"atom": "N", "its_metals_(and_how_many_O_each_has)": "Ga at 1.88 Å (3 O), Zn at 1.97 Å (3 O), Zn at 2.00 Å (4 O), In at 2.19 Å (4 O)", "Bader_charge_e": -1.58}], "from_the_chosen_site_Å": 0.1, "film's_change": {"furthest_move": "O by 0.47 Å"}, "atoms_within_3.5_Å_xyz": "N 0.00 0.00 0.00; Ga 0.29 1.45 1.15; Zn 0.90 0.51 -1.67; Zn 1.61 -1.14 0.32; In -1.99 -0.89 -0.14; O -0.42 1.04 2.82; O 2.76 -0.49 -1.46; O -2.18 -1.09 2.02; O 0.93 2.54 -1.67; O 0.71 -1.77 2.56; O 2.10 1.98 1.40; O -0.46 3.12 0.73; Ga -0.68 -0.72 3.09; O 1.55 -2.86 -0.65; O -2.33 -0.68 -2.30; O 0.55 -0.13 -3.41", "its_own_atoms'_wavenumbers_cm⁻¹": [643, 566, 452], "highest_filled_Kohn–Sham_level,_where_it's_over_the_valence_edge_and_lies_at_the_defect,_from_the_conduction_edge_eV": {"HSE06": -2.03, "DD-PBE0": -2.87, "HISS": -2.87, "HSE06, relaxed": -2.1}, "formation_energy_eV": {"r²SCAN": 3.51, "HSE06": 3.3, "DD-PBE0": 2.95, "HISS": 3.11, "HSE06, relaxed": 3.25}, "of_which_the_images'_correction_in_r²SCAN_eV": 0.12, "to_add_for_a_free_energy_eV": {"against": "1 bar of N₂ and 0.2 bar of O₂", "100 °C": -0.04}}], "between_the_charges'_forms_in_r²SCAN_Å": {"+1 and 0": 0.6, "+1 and −1": 0.6, "0 and −1": 0.1}, "levels_from_the_conduction_edge_eV": {"(+1/−1)": {"r²SCAN": -0.99, "HSE06": -1.11, "DD-PBE0": -1.48, "HISS": -1.48, "HSE06, relaxed": -1.14}, "(+1/0)": {"r²SCAN": -0.94, "HSE06": -0.8, "DD-PBE0": -1.16, "HISS": -1.2, "HSE06, relaxed": -0.83}, "(0/−1)": {"r²SCAN": -1.04, "HSE06": -1.43, "DD-PBE0": -1.8, "HISS": -1.75, "HSE06, relaxed": -1.45}}, "those_levels_over_the_valence_edge_eV": {"(+1/−1)": {"r²SCAN": 0.26, "HSE06": 1.25, "DD-PBE0": 1.74, "HISS": 1.83, "HSE06, relaxed": 1.25}, "(+1/0)": {"r²SCAN": 0.32, "HSE06": 1.57, "DD-PBE0": 2.06, "HISS": 2.11, "HSE06, relaxed": 1.56}, "(0/−1)": {"r²SCAN": 0.21, "HSE06": 0.93, "DD-PBE0": 1.43, "HISS": 1.56, "HSE06, relaxed": 0.94}}, "correlation_energy_U,_the_second_electron's_level_less_the_first's_eV": {"r²SCAN": -0.1, "HSE06": -0.64, "DD-PBE0": -0.63, "HISS": -0.55, "HSE06, relaxed": -0.62}, "stablest_of_these_charges_at_the_conduction_edge,_before_any_hop": {"r²SCAN": "−1", "HSE06": "−1", "DD-PBE0": "−1", "HISS": "−1", "HSE06, relaxed": "−1"}, "those_methods_agree_on_it": true, "formation_energy_of_this_site's_bare_vacancy,_before_any_settling_elsewhere,_by_charge_eV": {"+2": {"r²SCAN": 3.98, "HSE06": 4.4, "DD-PBE0": 5.18, "HISS": 5.69, "HSE06, relaxed": 4.47}, "0": {"r²SCAN": 4.11, "HSE06": 3.97, "DD-PBE0": 4.01, "HISS": 4.38, "HSE06, relaxed": 3.95}}, "energy_of_filling_it_from_½N₂,_with_electrons_at_the_conduction_edge_eV": {"from charge 0 to −1": {"r²SCAN": -0.6, "HSE06": -0.67, "DD-PBE0": -1.06, "HISS": -1.27, "HSE06, relaxed": -0.7}, "from charge +2 to −1": {"r²SCAN": -0.47, "HSE06": -1.11, "DD-PBE0": -2.23, "HISS": -2.58, "HSE06, relaxed": -1.21}}, "note_on_the_runs": "A run of rough relaxations has up to four, with the time of all and the steps of the longest.", "run_times": ["rough r²SCAN relaxations of a search, in our DFT code, 32 runs (168 atoms): 70 to 1,868 s each on 4 vCPUs (AMD EPYC, Intel Xeon).", "relaxations with a learned potential, and not DFT, 2 runs (168 atoms): 6 s each on one shared H100.", "r²SCAN relaxation and single point, in our DFT code, 4 runs (168 atoms): 190 to 523 s each on 8 vCPUs (AMD EPYC, Intel Xeon).", "single points in HSE06, DD-PBE0, HISS, with the search for lower states, in our DFT code, 3 runs (168 atoms): 44 to 219 s each on one H100.", "HSE06 relaxation and single point, in our DFT code, 3 runs (168 atoms): 26 to 50 s each on one H100.", "r²SCAN force constants by finite differences, in our DFT code, 3 runs (168 atoms): 247 to 665 s each on 8 vCPUs (AMD EPYC, Intel Xeon).", "the molecule N₂ in each method, with its modes, in our DFT code (2 atoms): 489 s on 8 vCPUs (Intel Xeon).", "the molecule O₂ in each method, in our DFT code (2 atoms): 291 s on 8 vCPUs (AMD EPYC).", "rough r²SCAN relaxations of a search, in our DFT code (168 atoms): 41 s on 8 vCPUs (AMD EPYC).", "single points in HSE06, DD-PBE0, HISS, with the search for lower states, in our DFT code (168 atoms): 38 s on one H200.", "HSE06 relaxation and single point, in our DFT code (168 atoms): 31 s on one H200.", "single points in r²SCAN, HSE06, DD-PBE0, HISS, with the search for lower states, in our DFT code (168 atoms): 125 s on one H200.", "single points in HSE06, with the search for lower states, in our DFT code (168 atoms): 36 s on one H200."]}